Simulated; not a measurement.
{"formula": "Rh2Zn13", "space_group": "P-1", "property": "Bader charges", "method": {"name": "r²SCAN, with Bader's analysis of the density", "program": "our DFT code", "known_error": "In our tests on over 100 crystals, our DFT code's and VASP's mean charges of an element differed by 0.01 e in the median, and by about 0.3 e at most, in perchlorates, where our DFT code's match a calculation with all the electrons."}, "notes": ["Sites are numbered by element in the order of the structure's list, and are given only where an element's atoms differ by 0.05 e or more.", "A Bader charge is not an oxidation state: in a salt it's usually smaller, and in an alloy it also counts how the atoms share the space.", "Our own script averages the atoms' charges, and gives any maximum of the density on a bond between two like atoms of a non-metal or metalloid to those atoms.", "Electrons between the atoms, as in an electride, count as an atom's unless the density has a maximum there."], "values": {"mean_charges_e": {"Rh": -0.73, "Zn": 0.11}, "charges_of_unlike_sites_e": {"Zn1": 0.24, "Zn2": 0.03, "Zn3": 0.03, "Zn4": 0.22, "Zn5": 0.13, "Zn6": 0.14, "Zn7": 0.06}, "mean_basin_volumes_Å3": {"Rh": 17.6, "Zn": 13.6}}, "structure": {"cell": {"a": 5.119, "b": 6.483, "c": 6.774, "alpha": 93.2, "beta": 106.85, "gamma": 98.59}, "sites": [["Rh", "2i", 0.2765, 0.1412, 0.3748], ["Zn", "1a", 0, 0, 0], ["Zn", "2i", 0.0364, 0.6047, 0.8504], ["Zn", "2i", 0.0792, 0.2319, 0.7011], ["Zn", "2i", 0.2569, 0.8983, 0.675], ["Zn", "2i", 0.2763, 0.5299, 0.5257], ["Zn", "2i", 0.3839, 0.7616, 0.2345], ["Zn", "2i", 0.424, 0.3261, 0.0791]], "relaxed_in": "r²SCAN", "starting_structure": "a calculated one from the Alexandria database"}, "ground_state": {"method": "r²SCAN", "program": "our DFT code", "energy_above_hull_meV_per_atom": 46, "magnetic_order": "none"}, "run_times": {"this_property": ["Our DFT code, r²SCAN single point with Bader charges (15 atoms, 480 k-points): 51 s on 16 vCPUs (AMD EPYC)."]}}